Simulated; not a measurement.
{"formula": "Sc6Mg2Fe", "space_group": "Amm2", "property": "Bader charges", "method": {"name": "r²SCAN, with Bader's analysis of the density", "program": "our DFT code", "known_error": "In our tests on over 100 crystals, our DFT code's and VASP's mean charges of an element differed by 0.01 e in the median, and by about 0.3 e at most, in perchlorates, where our DFT code's match a calculation with all the electrons."}, "notes": ["Sites are numbered by element in the order of the structure's list, and are given only where an element's atoms differ by 0.05 e or more.", "A Bader charge is not an oxidation state: in a salt it's usually smaller, and in an alloy it also counts how the atoms share the space.", "Our own script averages the atoms' charges, and gives any maximum of the density on a bond between two like atoms of a non-metal or metalloid to those atoms.", "Electrons between the atoms, as in an electride, count as an atom's unless the density has a maximum there.", "The remaining notes are on the crystal's structure and ground state.", "r²SCAN puts the magnetic metals Cr, Fe and Co too low in energy beside many of their compounds, so one that has been made can seem unstable, most of all where that element is among its competing phases.", "r²SCAN can give a metal moments that are too large, or that the real one lacks, and can choose the wrong order."], "structure": {"cell": {"a": 3.424, "b": 14.386, "c": 8.465}, "sites": [["Sc", "2a", 0, 0, 0], ["Sc", "2b", 0.5, 0, 0.3511], ["Sc", "4d", 0, 0.1152, 0.616], ["Sc", "4e", 0.5, 0.1813, 0.9253], ["Mg", "4d", 0, 0.1707, 0.242], ["Fe", "2b", 0.5, 0, 0.7624]], "relaxed_in": "r²SCAN", "starting_structure": "a calculated one from the Alexandria database"}, "values": {"mean_charges_e": {"Sc": 0.9, "Mg": -1.23, "Fe": -2.95}, "charges_of_unlike_sites_e": {"Sc1": 1.02, "Sc2": 0.62, "Sc3": 1.07, "Sc4": 0.82}, "mean_basin_volumes_Å3": {"Sc": 18.1, "Mg": 33.1, "Fe": 33.8}}, "ground_state": {"method": "r²SCAN", "program": "our DFT code", "energy_above_hull_meV_per_atom": 98, "magnetic_order": "ferrimagnetic"}, "run_times": {"this_property": ["Our DFT code, r²SCAN single point with Bader charges (9 atoms, 540 k-points, spin-polarised): 68 s on 16 vCPUs (AMD EPYC)."]}}